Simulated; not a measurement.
{"formula": "PbZrO3", "space_group": "P4mm", "property": "quasiparticle band gap", "method": {"name": "G₀W₀ from r²SCAN, without phonons or spin–orbit coupling, but for the values that name the coupling", "program": "dft", "known_error": "In our tests on 47 oxides of early transition metals, G₀W₀ from r²SCAN was nearly always too wide: by 0.3 eV on average against ten band gaps, and by 1.2 against 37 edges of absorption. With Ti, V or Cr that is probably partly because our basis is incomplete."}, "notes": ["For the gap with spin–orbit coupling, each band edge is moved as the coupling moves it in r²SCAN.", "The DFT code gives the quasiparticle levels, and our own scripts extrapolate them in plane waves and k-points and interpolate them onto a denser mesh of k-points."], "caution": "The crystal's structure or ground state is in some doubt; see the notes after the results.", "values": {"band_gap_eV": 3.46, "gap_type": "indirect", "valence_top_at": "X", "conduction_bottom_at": "Z", "least_direct_gap_eV": 3.99, "least_direct_gap_at": "Z", "numerical_error_eV": 0.07, "quasiparticle_weight_at_valence_top": 0.77, "quasiparticle_weight_at_conduction_bottom": 0.83, "gap_between_the_same_states_in_r²SCAN_eV": 2.6, "gap_between_the_same_states_with_bare_exchange_eV": 9.5, "band_gap_with_spin_orbit_eV": 3.2, "least_direct_gap_with_spin_orbit_eV": 3.73}, "structure": {"cell": {"a": 4.134, "c": 4.281}, "sites": [["Pb", "1a", 0, 0, 0], ["Zr", "1b", 0.5, 0.5, 0.4279], ["O", "1b", 0.5, 0.5, 0.8878], ["O", "2c", 0.5, 0, 0.3483]], "relaxed_in": "r²SCAN", "starting_structure": "a calculated one from the Open Quantum Materials Database"}, "ground_state": {"method": "r²SCAN", "program": "dft", "energy_above_hull_meV_per_atom": 48, "band_gap_eV": 2.6, "band_gap_with_spin_orbit_eV": 2.32, "magnetic_order": "none"}, "notes_on_the_results": {"notes": ["On 128 k-points, with the screening and the empty bands cut off at 100 eV, G₀W₀'s gap is an unconverged 3.00 eV. Extrapolating the mesh, from 32 and 128 points, changes that by 0.00 eV. Extrapolating the basis, by runs with harder PAW files and cutoffs of up to 400 eV on a coarser mesh, and by a remainder that is fitted to higher cutoffs in small cells, changes it by +0.46 eV. The numerical error is about ±0.07 eV, mostly from the basis.", "The remaining notes are on the crystal's structure and ground state.", "Another structure of this formula, a measured one (COD 2003071) in space group Pbam, lies 14 meV per atom below the crystal."]}, "run_times": {"this_property": ["G₀W₀@r²SCAN quasiparticle energies with their ground state, 6 runs (5 atoms): from 7 s (2×2×2 k-mesh, 188 bands, 100 eV screening cutoff) to 70 s (2×2×2 k-mesh, 1,355 bands, 400 eV screening cutoff) on 4 vCPUs (AMD EPYC), summing to 2.6 min.", "r²SCAN single point with band energies, 2 runs (5 atoms, 128 k-points): 6 s (bands at 18 k-points) and 6 s (bands at 2 k-points) on 4 vCPUs (AMD EPYC).", "r²SCAN+SOC single point with band energies (5 atoms, 128 k-points, with a search for the band edges over many further k-points): 9 s on 16 vCPUs (AMD EPYC).", "Together these used 14 vCPU-minutes."]}}